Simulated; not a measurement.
{"formula": "YPaN2Te", "space_group": "I4mm", "property": "orbital make-up of the electronic states", "method": {"name": "r²SCAN, with Löwdin's projections of the states", "program": "our DFT code", "known_error": "In our tests on 61 crystals, our DFT code and VASP agreed within 0.05 eV on a centre and 1 point on a share nine times in ten, but another choice of orbitals often changes a share by 10 to 60% of itself, and typically moves a centre by 0.1 eV, or by 0.3 for an early metal's d and 0.7 for a metal's p."}, "notes": ["Our DFT code projects the states on free atoms' orbitals, made orthogonal by Löwdin's method, and our own script averages over energy, so counts and shares are approximate.", "A shell's centre is the mean energy of the middle 80% of its filled states, over all its element's atoms, and its marks are the means around their 10% and 90% points. Its count includes its share of the bonds, so a formally empty shell has one too.", "What a shell has below the lowest energy that is counted, as in the 2s bands of N, O and F, is left out, so its count can be short.", "Energies are from the valence-band top, and states are counted down to −12 eV, or −17 for Te 5s. A shell may have gaps between its marks, so its centre is a mean and needn't be a level. Weight in a distant band can pull a mark far out, and the centre too.", "In reality the 5f states of Pa are much changed by spin–orbit coupling and by correlation, which are left out, so their figures are only a rough guide.", "The shares of the highest filled and the lowest empty state are means over any states that are degenerate with them. Those within 0.3 eV can differ, since a flatter band nearby can outweigh that state.", "The rest of the states lies in shells that aren't named, such as most elements' outer s, or in no orbital, as between the atoms. Most metals' empty p shells aren't projected on, so their neighbours' counts and shares take in part of that weight.", "The d shells of Y and Pa are wide enough to take in part of the neighbours' states, so their weight in the filled states can be too high.", "These states are calculated without spin–orbit coupling, which would split Te 5p.", "The remaining notes are on the crystal's structure and ground state.", "Few compounds of Pa have been made, so a missing competing phase is likelier than usual.", "The gap in r²SCAN is typically 20 to 30% too narrow, by our tests.", "With spin–orbit coupling a gap in r²SCAN is usually too narrow, so it needn't be nearer the real one than the gap without."], "structure": {"cell": {"a": 3.975, "c": 12.541}, "sites": [["Y", "2a", 0, 0, 0], ["Pa", "2a", 0, 0, 0.3318], ["N", "4b", 0, 0.5, 0.4058], ["Te", "2a", 0, 0, 0.6624]], "relaxed_in": "r²SCAN", "starting_structure": "a calculated one from the Alexandria database"}, "values": {"filled_shells": {"Y 4d": {"electrons_per_atom": 1.5, "centre_eV": -2.81, "lower_mark_eV": -7.1, "upper_mark_eV": -1.3}, "Pa 6d": {"electrons_per_atom": 2.2, "centre_eV": -3.62, "lower_mark_eV": -8.8, "upper_mark_eV": -1.8}, "Pa 5f": {"electrons_per_atom": 1.6, "centre_eV": -1.97, "lower_mark_eV": -3.7, "upper_mark_eV": -0.8}, "N 2p": {"electrons_per_atom": 3.8, "centre_eV": -2.68, "lower_mark_eV": -4.1, "upper_mark_eV": -1.2}, "Te 5s": {"electrons_per_atom": 1.7, "centre_eV": -10.44, "lower_mark_eV": -10.8, "upper_mark_eV": -9.0}, "Te 5p": {"electrons_per_atom": 4.5, "centre_eV": -1.92, "lower_mark_eV": -3.8, "upper_mark_eV": -0.5}}, "shares_within_0.3_eV_of_the_valence_band_top_percent": {"Te 5p": 69, "Pa 5f": 13, "N 2p": 10, "Y 4d": 3, "Pa 6d": 2, "the rest": 2}, "shares_within_0.3_eV_of_the_conduction_band_bottom_percent": {"Pa 5f": 74, "Pa 6d": 11, "Y 4d": 7, "N 2p": 1, "Te 5p": 1, "the rest": 6}, "shares_of_the_highest_filled_state_percent": {"Te 5p": 69, "Pa 5f": 14, "N 2p": 12, "Y 4d": 2, "Pa 6d": 1, "the rest": 2}, "shares_of_the_lowest_empty_state_percent": {"Pa 5f": 79, "Pa 6d": 10, "Y 4d": 8, "the rest": 2}}, "ground_state": {"method": "r²SCAN", "program": "our DFT code", "energy_above_hull_meV_per_atom": 0, "magnetic_order": "none"}, "run_times": {"this_property": ["Our DFT code, r²SCAN single point with density of states (5 atoms, 7×7×7 k-mesh, 15×15×15 k-mesh for the density of states): 67 s on 4 vCPUs (Intel Xeon)."]}}